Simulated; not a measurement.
{"formula": "PdSe2S2", "space_group": "P-1", "property": "orbital make-up of the electronic states", "method": {"name": "r²SCAN, with Löwdin's projections of the states", "program": "our DFT code", "known_error": "In our tests on 61 crystals, our DFT code and VASP agreed within 0.05 eV on a centre and 1 point on a share nine times in ten, but another choice of orbitals often changes a share by 10 to 60% of itself, and typically moves a centre by 0.1 eV, or by 0.3 for an early metal's d and 0.7 for a metal's p."}, "notes": ["Our DFT code projects the states on free atoms' orbitals, made orthogonal by Löwdin's method, and our own script averages over energy, so counts and shares are approximate.", "A shell's centre is the mean energy of the middle 80% of its filled states, over all its element's atoms, and its marks are the means around their 10% and 90% points. Its count includes its share of the bonds, so a formally empty shell has one too.", "Energies are from the Fermi level, and states are counted down to −12 eV, or −17 for Se 4p and S 3p. A shell may have gaps between its marks, so its centre is a mean and needn't be a level. Weight in a distant band can pull a mark far out, and the centre too.", "Densities of states are of both spins, and are converged to about 5%, except beside narrow peaks and in dips. Those at the Fermi level are averaged over about 0.1 eV, so beside a steep edge they take in its tail.", "The rest of the states lies in shells that aren't named, such as most elements' outer s, or in no orbital, as between the atoms. Most metals' empty p shells aren't projected on, so their neighbours' counts and shares take in part of that weight.", "These states are calculated without spin–orbit coupling, which would split Se 4p."], "values": {"filled_shells": {"Pd 4d": {"electrons_per_atom": 8.9, "centre_eV": -3.74, "lower_mark_eV": -5.7, "upper_mark_eV": -2.0}, "Se 4p": {"electrons_per_atom": 4.1, "centre_eV": -3.8, "lower_mark_eV": -7.0, "upper_mark_eV": -1.1}, "S 3p": {"electrons_per_atom": 4.2, "centre_eV": -4.2, "lower_mark_eV": -8.3, "upper_mark_eV": -1.0}}, "states_at_the_fermi_level_per_eV_per_atom": 0.45, "mean_states_per_eV_per_atom_in_ranges_from_the_fermi_level": {"−1.5 to 0 eV": 0.4, "−0.3 to 0 eV": 0.4, "0 to 0.3 eV": 0.52, "0 to 1.5 eV": 0.49}, "shares_at_the_fermi_level_percent": {"S 3p": 38, "Se 4p": 35, "Pd 4d": 22, "the rest": 6}, "states_at_the_fermi_level_per_eV_per_atom_of_its_element": {"Pd 4d": 0.49, "Se 4p": 0.39, "S 3p": 0.43}}, "structure": {"cell": {"a": 3.921, "b": 4.903, "c": 5.734, "alpha": 102, "beta": 100.29, "gamma": 92.47}, "sites": [["Pd", "1a", 0, 0, 0], ["Se", "2i", 0.4523, 0.6455, 0.8628], ["S", "2i", 0.1211, 0.8765, 0.3866]], "relaxed_in": "r²SCAN", "starting_structure": "a calculated one from the Alexandria database"}, "ground_state": {"method": "r²SCAN", "program": "our DFT code", "energy_above_hull_meV_per_atom": 94, "magnetic_order": "none"}, "notes_on_the_results": {"notes": ["Within 1.5 eV of the Fermi level the density of states, per eV and atom and averaged over about 0.1 eV, is highest (0.56) at +0.30 eV. Within 1.5 eV of the Fermi level it is lowest (0.25) at −0.95 eV."]}, "run_times": {"this_property": ["Our DFT code, r²SCAN single point with density of states (5 atoms, 504 k-points, 2,856-point k-mesh for the density of states): 29 s on 16 vCPUs (AMD EPYC)."]}}